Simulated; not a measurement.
{"formula": "Y5Ge4", "space_group": "Cmce", "property": "vacancy", "of": {"defect": "Ge vacancy", "site": ["Ge", "8d", 0.203, 0, 0], "charge": 0}, "method": {"name": "r²SCAN supercell, relaxed in a fixed cell", "program": "dft", "known_error": "In 25 pure metals the vacancy's energy was 0.3 eV from the measured one on average and up to 1.1 eV off; no alloy or metallic compound was checked, and of magnetic compounds only two oxides, whose O vacancies were 0.3 and 0.9 eV too high."}, "notes": ["It is in a supercell of 54 atoms that repeats every 10.9 Å.", "Its cell was run without spin, so no moment was looked for.", "In the compound the chemical potential of Ge is at most its element's, and wherever it is lower, the vacancy costs less by as much.", "An element's sites are numbered in the order in which the structure lists them."], "caution": "The crystal's structure or ground state is in some doubt; see the notes after the results.", "values": {"formation_energy_with_its_atom_put_in_its_element_eV": 2.41, "the_same_with_no_atom_moved_eV": 2.7, "element_as": "Ge (space group Fd-3m)", "change_of_net_moment_muB": null}, "structure": {"cell": {"a": 14.752, "b": 7.704, "c": 7.717}, "sites": [["Y", "4a", 0, 0, 0], ["Y", "16g", 0.139, 0.1712, 0.3335], ["Ge", "8d", 0.203, 0, 0], ["Ge", "8f", 0, 0.1269, 0.6278]], "relaxed_in": "r²SCAN", "starting_structure": "a measured one from the Crystallography Open Database"}, "ground_state": {"method": "r²SCAN", "program": "dft", "energy_above_hull_meV_per_atom": 10, "magnetic_order": "none"}, "notes_on_the_results": {"notes": ["Of the sites that DFT relaxed, the cheapest is Ge1.", "Relaxing moves the nearest atoms: 7 Y by 0.06 Å outwards on average.", "A learned potential (PET-OMat) gave DFT its first guesses, and found no other low minimum by pushing the atoms around this vacancy. Also relaxed: Ge2, 0.33 eV higher (its largest move is Y's 0.16 Å). That comparison is only on the relaxation's coarser k-points.", "The remaining notes are on the crystal's structure and ground state.", "The crystal's relaxation moved far from the starting structure.", "The crystal's relaxation began in space group Pnma with 36 atoms in the primitive cell, and ended within 0.03 Å of the higher symmetry of space group Cmce."]}, "run_times": {"this_property": ["The learned potential PET-OMat, relaxations of a supercell with a vacancy (53 atoms, 2 defect positions): 49 s on 16 vCPUs (AMD EPYC).", "r²SCAN relaxation in a fixed cell, 3 runs (12 k-points): from 36 s (54 atoms, 4 steps) to 48 s (53 atoms, 5 steps) on 16 vCPUs (AMD EPYC), summing to 2.1 min.", "r²SCAN single point, 2 runs (18 atoms): 13 s (36 k-points) and 3.3 min (360 k-points) on 4 vCPUs.", "r²SCAN single point, 3 runs (53 atoms): from 21 s (12 k-points) to 4.0 min (120 k-points) on 16 vCPUs (AMD EPYC), summing to 5.0 min.", "Together these used 2.3 vCPU-hours.", "Its runs, timed or not, include those on the perfect crystal, but not any shared ones behind its element's energy."]}}